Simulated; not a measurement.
{"conductor": "Os (hcp)", "space_group": "P6_3/mmc (194)", "shape": "a free-standing (0001) film", "atoms_in_the_bare_cut's_repeat": "Os5", "cover_on_the_upper_face": "H", "nominal_thickness_nm_at_r²SCAN's_lattice": 1.08, "series": ["The (0001) films of Os (hcp), with H on the upper face", "Covers on the 1.08 nm (0001) film of Os (hcp)"], "about": "The ballistic conductance counts the channels that are open along the current, with the atoms at rest. It's the most that this perfect periodic structure could pass, with ideal contacts, and isn't a resistivity: a real line conducts far less once it's longer than a mean free path, and roughness can scatter its surface's states most.", "method": "Plane-wave PAW DFT in VASP, in r²SCAN, PBEsol, RPBE and PBEsol+SOC, at 450 eV, with the datasets H and Os, about 13 Å of vacuum and no dipole correction. The structure is r²SCAN's, and in PBEsol and RPBE it's scaled evenly to that method's own bulk volume, without being relaxed again. PBEsol+SOC adds spin–orbit coupling to PBEsol's converged potential, without further self-consistency. The self-consistent run, which gives the work function, has a Gaussian smearing of 0.06 eV, and k-points that span 60 Å or more. In its fixed potential we took the bands and their slopes at 1482 k-points in r²SCAN, on a mesh that is 3 times as fine near the Fermi level. Our own script then continued each level linearly across its cell of that mesh, found the chemical potential at 300 K, and averaged the number of open channels over the electrons' energies. The bulk's values are calculated likewise, along the same direction. The nominal thickness is that of a layer that holds the conductor's atoms at the bulk's mean volume for an atom. The adsorption energy is over the bare film and half of a molecule of H2, at 0 K and with no zero-point energy, so a negative one binds. 1 fΩ m² is 10⁻¹⁵ Ω m², and one quantum is 77.5 µS.", "structure_found_by": "It's a flat cut through the crystal. It keeps r²SCAN's bulk lattice along its plane, in the shortest repeat. PBEsol relaxed all its atoms, both as cut and from a shaken start with no symmetry. The shaken one ended no lower, to within 4 meV, so r²SCAN then relaxed the other. Longer repeats and other packings weren't searched, so it needn't be the lowest form, and a real film might reconstruct or break up. One H atom in each 2 of those repeats was then set on the upper face at 6 places in turn, and the whole film was shaken and relaxed in PBEsol. Those ended up to 0.22 eV apart, and r²SCAN relaxed the lowest, in any symmetry that it nearly had and that cost it no energy. It did the same for the next that was over 0.02 eV higher, and this is the lower of the two. Other coverages, other orders and starts beneath the face weren't tried. The cover has one atom in every 2 repeats of the bare film, or 7.7 per nm². It's perfectly ordered, so it changes the bands but scatters nothing. Its atoms lie 2.7 Å apart, in rows that are 4.7 Å apart and run at 60° to [11-20] and 30° to [1-100]. r²SCAN's relaxation has 0.1 eV of smearing, and k-points that span 40 Å or more. With those it also tried a start with parallel moments and one with mixed signs. No moment of 0.1 μB stayed that lowers the cell by 3 meV, so the final runs start with no spin.", "tests": "Our sums gave free electrons' exact conductance within 1% in one, two and three dimensions, but they can miscount at a node or a small gap, usually upwards, unless the mesh there is very fine. Several metals' bulk conductances are within about 1% of those that a second code, our DFT code, gave by another method, and CoSi's and CuAl2's within 3%. A finer mesh moved most tested bulks' by at most about 1%. In seven films, of Cu, Ru, Mo, NiAl, MoP, CoSi and NbAs, a cutoff of 600 eV, 5 Å more vacuum, denser k-points or a finer mesh for the bands moved r²SCAN's conductance by at most 1.1%, its excess energy by 0.4% and its work function by 0.03 eV (0.7%). ", "lab_check": "The conductance hasn't been checked against measurements. The work functions missed our check, on 24 clean faces of ten elements, in films of 1.5 nm or more, against Derry, Kern and Worth's recommended values (as arXiv:1902.07811 quotes them). On average r²SCAN's were 0.28 eV (5.9%) off, PBEsol's 0.20 eV (4.2%) and RPBE's 0.41 eV (8.7%), mostly too low, where our mark was 5%. Their changes between faces were 38 to 43% off, against a mark of 35%, though about 89% had the right sign.", "results": {"r²SCAN": {"ballistic_conductance_along": {"[11-20]": {"in_quanta_of_2e2_over_h_per_nm_of_width": 19.3, "per_area_of_the_cross_section_per_fOhm_m2": 1.39, "the_bulk's_per_fOhm_m2": 1.17, "over_the_bulk's": 1.18, "over_the_bare_film's": 0.881, "quanta_with_the_chemical_potential_shifted_by_eV": {"-0.2": 16.2, "-0.1": 18.0, "+0.1": 18.1, "+0.2": 18.3}, "conductivity_over_the_bulk's_if_all_states_had_one_lifetime": 0.841}, "[1-100]": {"in_quanta_of_2e2_over_h_per_nm_of_width": 20.0, "per_area_of_the_cross_section_per_fOhm_m2": 1.43, "the_bulk's_per_fOhm_m2": 1.12, "over_the_bulk's": 1.28, "over_the_bare_film's": 0.921, "quanta_with_the_chemical_potential_shifted_by_eV": {"-0.2": 17.4, "-0.1": 18.7, "+0.1": 18.7, "+0.2": 19.0}, "conductivity_over_the_bulk's_if_all_states_had_one_lifetime": 0.908}}, "density_of_states_at_the_chemical_potential_per_eV_and_atom_of_the_conductor": 0.997, "the_bulk's_density_of_states": 0.577, "mean_of_the_two_faces'_work_functions_eV": 5.2, "adsorption_energy_eV_per_atom": -0.53}, "PBEsol": {"lengths_scaled_by": 0.9967, "ballistic_conductance_along": {"[11-20]": {"in_quanta_of_2e2_over_h_per_nm_of_width": 19.5, "per_area_of_the_cross_section_per_fOhm_m2": 1.4, "the_bulk's_per_fOhm_m2": 1.19, "over_the_bulk's": 1.18, "over_the_bare_film's": 0.879, "quanta_with_the_chemical_potential_shifted_by_eV": {"-0.2": 16.7, "-0.1": 18.0, "+0.1": 18.4, "+0.2": 18.8}, "conductivity_over_the_bulk's_if_all_states_had_one_lifetime": 0.844}, "[1-100]": {"in_quanta_of_2e2_over_h_per_nm_of_width": 20.2, "per_area_of_the_cross_section_per_fOhm_m2": 1.45, "the_bulk's_per_fOhm_m2": 1.14, "over_the_bulk's": 1.28, "over_the_bare_film's": 0.918, "quanta_with_the_chemical_potential_shifted_by_eV": {"-0.2": 17.9, "-0.1": 18.7, "+0.1": 18.9, "+0.2": 19.4}, "conductivity_over_the_bulk's_if_all_states_had_one_lifetime": 0.906}}, "density_of_states_at_the_chemical_potential_per_eV_and_atom_of_the_conductor": 1.05, "the_bulk's_density_of_states": 0.59, "mean_of_the_two_faces'_work_functions_eV": 5.27, "adsorption_energy_eV_per_atom": -0.69}, "RPBE": {"lengths_scaled_by": 1.0085, "ballistic_conductance_along": {"[11-20]": {"in_quanta_of_2e2_over_h_per_nm_of_width": 19.3, "per_area_of_the_cross_section_per_fOhm_m2": 1.37, "the_bulk's_per_fOhm_m2": 1.17, "over_the_bulk's": 1.18, "over_the_bare_film's": 0.882, "quanta_with_the_chemical_potential_shifted_by_eV": {"-0.2": 16.3, "-0.1": 17.7, "+0.1": 18.2, "+0.2": 18.6}, "conductivity_over_the_bulk's_if_all_states_had_one_lifetime": 0.836}, "[1-100]": {"in_quanta_of_2e2_over_h_per_nm_of_width": 20.0, "per_area_of_the_cross_section_per_fOhm_m2": 1.42, "the_bulk's_per_fOhm_m2": 1.12, "over_the_bulk's": 1.27, "over_the_bare_film's": 0.922, "quanta_with_the_chemical_potential_shifted_by_eV": {"-0.2": 17.5, "-0.1": 18.4, "+0.1": 18.7, "+0.2": 19.2}, "conductivity_over_the_bulk's_if_all_states_had_one_lifetime": 0.9}}, "density_of_states_at_the_chemical_potential_per_eV_and_atom_of_the_conductor": 1.11, "the_bulk's_density_of_states": 0.629, "mean_of_the_two_faces'_work_functions_eV": 5.02, "adsorption_energy_eV_per_atom": -0.36}, "PBEsol+SOC": {"lengths_scaled_by": 0.9967, "ballistic_conductance_along": {"[11-20]": {"in_quanta_of_2e2_over_h_per_nm_of_width": 17.9, "per_area_of_the_cross_section_per_fOhm_m2": 1.29, "the_bulk's_per_fOhm_m2": 1.13, "over_the_bulk's": 1.14, "over_the_bare_film's": 0.857, "quanta_with_the_chemical_potential_shifted_by_eV": {"-0.2": 15.6, "-0.1": 16.3, "+0.1": 17.5, "+0.2": 17.7}, "conductivity_over_the_bulk's_if_all_states_had_one_lifetime": 0.777}, "[1-100]": {"in_quanta_of_2e2_over_h_per_nm_of_width": 18.9, "per_area_of_the_cross_section_per_fOhm_m2": 1.36, "the_bulk's_per_fOhm_m2": 1.09, "over_the_bulk's": 1.25, "over_the_bare_film's": 0.903, "quanta_with_the_chemical_potential_shifted_by_eV": {"-0.2": 17.1, "-0.1": 17.4, "+0.1": 18.3, "+0.2": 18.4}, "conductivity_over_the_bulk's_if_all_states_had_one_lifetime": 0.862}}, "density_of_states_at_the_chemical_potential_per_eV_and_atom_of_the_conductor": 1.11, "the_bulk's_density_of_states": 0.603}}, "agreement_on_the_conductance_per_area": {"[11-20]": {"range_across_methods_as_percent_of_their_mean": 8, "it_is": "above the bulk's in every method"}, "[1-100]": {"range_across_methods_as_percent_of_their_mean": 6, "it_is": "above the bulk's in every method"}}, "inside_the_film": {"about": "In r²SCAN. The shares of the conductance along [11-20] weigh each state by its projections on the atoms' spheres, which favour d orbitals.", "layers": 5, "spacings_of_the_top_layers_in_the_bulk_and_here_A": [[2.16, 2.099], [2.16, 2.169], [2.16, 2.185]], "the_cover": {"atoms_per_nm2": 7.7, "height_over_the_conductor's_highest_atom_A": 1.07, "bonds_within_1.25_times_its_shortest_A": {"Os": [1.9, 1.9, 1.98]}, "percent_of_the_conductance": 0.2}, "percent_of_the_conductance_by_layer_from_the_top": [["Os2", 24.5], ["Os2", 16.5], ["Os2", 16.2], ["Os2", 17.3], ["Os2", 25.4]]}, "structure_in_r²SCAN": {"repeat_A": [[4.1108, 2.3734, 0.0], [-1.3703, 2.3734, 0.0]], "currents'_directions": {"[11-20]": [1.0, 0.0, 0.0], "[1-100]": [0.0, -1.0, 0.0]}, "atoms_A": [["Os", 1.409, 0.814, 7.532], ["Os", 2.776, 1.603, 9.603], ["Os", 1.406, 0.812, 11.792], ["Os", 2.782, 1.606, 13.949], ["Os", 1.436, 0.829, 16.04], ["Os", 2.774, 3.184, 7.534], ["Os", 4.144, 3.975, 9.607], ["Os", 2.78, 3.187, 11.788], ["Os", 4.149, 3.978, 13.967], ["Os", 2.765, 3.179, 16.074], ["H", 0.008, 0.005, 17.141]]}, "run_times": ["r²SCAN relaxation of a bulk crystal, in VASP, 2 runs (2 atoms): 18 to 80 s each on 16 vCPUs (AMD EPYC, Intel Xeon).", "r²SCAN bands of a bulk crystal, in VASP (2 atoms): 145 s on 16 vCPUs (AMD EPYC).", "PBEsol relaxation of a bulk crystal, in VASP, 2 runs (2 atoms): 9 to 31 s each on 16 vCPUs (AMD EPYC, Intel Xeon).", "PBEsol bands of a bulk crystal, in VASP (2 atoms): 44 s on 16 vCPUs (Intel Xeon).", "RPBE relaxation of a bulk crystal, in VASP, 2 runs (2 atoms): 13 to 30 s each on 16 vCPUs (AMD EPYC, Intel Xeon).", "RPBE bands of a bulk crystal, in VASP (2 atoms): 77 s on 16 vCPUs (AMD EPYC).", "PBEsol bands with spin–orbit coupling of a bulk crystal, in VASP (2 atoms): 180 s on 16 vCPUs (Intel Xeon).", "PBEsol relaxation of a film, in VASP, 10 runs (5 to 11 atoms): 41 to 738 s each on 16 vCPUs (AMD EPYC, Intel Xeon).", "r²SCAN relaxation of a film, in VASP, 3 runs (5 to 11 atoms): 112 to 609 s each on 16 vCPUs (AMD EPYC, Intel Xeon).", "r²SCAN single point of a film, in VASP, 7 runs (5 to 11 atoms): 75 to 735 s each on 16 vCPUs (AMD EPYC, Intel Xeon).", "r²SCAN bands of a film, in VASP, 2 runs (5 to 11 atoms): 1,049 to 6,129 s each on 16 vCPUs (AMD EPYC, Intel Xeon).", "r²SCAN single point of a bulk crystal, in VASP (2 atoms): 44 s on 16 vCPUs (Intel Xeon).", "PBEsol bands of a film, in VASP, 2 runs (5 to 11 atoms): 413 to 2,560 s each on 16 vCPUs (AMD EPYC, Intel Xeon).", "PBEsol single point of a bulk crystal, in VASP (2 atoms): 14 s on 16 vCPUs (Intel Xeon).", "RPBE bands of a film, in VASP, 2 runs (5 to 11 atoms): 708 to 3,193 s each on 16 vCPUs (AMD EPYC, Intel Xeon).", "RPBE single point of a bulk crystal, in VASP (2 atoms): 15 s on 16 vCPUs (AMD EPYC).", "PBEsol bands with spin–orbit coupling of a film, in VASP, 2 runs (5 to 11 atoms): 2,361 to 21,275 s each on 16 vCPUs (AMD EPYC).", "PBEsol relaxation of a film, in VASP, which ended unfinished (11 atoms): 2,111 s on 16 vCPUs (Intel Xeon).", "r²SCAN relaxation of a molecule, in VASP, 2 runs (2 atoms): 26 to 31 s each on 16 vCPUs (AMD EPYC).", "r²SCAN single point of a molecule, in VASP (2 atoms): 12 s on 16 vCPUs (AMD EPYC).", "PBEsol single point of a film, in VASP (5 atoms): 65 s on 16 vCPUs (AMD EPYC).", "PBEsol relaxation of a molecule, in VASP, 2 runs (2 atoms): 6 to 11 s each on 16 vCPUs (AMD EPYC, Intel Xeon).", "PBEsol single point of a molecule, in VASP (2 atoms): 7 s on 16 vCPUs (AMD EPYC).", "RPBE single point of a film, in VASP (5 atoms): 53 s on 16 vCPUs (AMD EPYC).", "RPBE relaxation of a molecule, in VASP, 2 runs (2 atoms): 6 to 25 s each on 16 vCPUs (AMD EPYC).", "RPBE single point of a molecule, in VASP (2 atoms): 8 s on 16 vCPUs (AMD EPYC)."]}